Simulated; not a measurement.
{"formula": "Nb3VRu", "space_group": "C2/m", "property": "Bader charges", "method": {"name": "r²SCAN, with Bader's analysis of the density", "program": "our DFT code", "known_error": "In our tests on over 100 crystals, our DFT code's and VASP's mean charges of an element differed by 0.01 e in the median, and by about 0.3 e at most, in perchlorates, where our DFT code's match a calculation with all the electrons."}, "notes": ["Sites are numbered by element in the order of the structure's list, and are given only where an element's atoms differ by 0.05 e or more.", "A Bader charge is not an oxidation state: in a salt it's usually smaller, and in an alloy it also counts how the atoms share the space.", "Our own script averages the atoms' charges, and gives any maximum of the density on a bond between two like atoms of a non-metal or metalloid to those atoms.", "Electrons between the atoms, as in an electride, count as an atom's unless the density has a maximum there."], "values": {"mean_charges_e": {"Nb": 0.29, "V": 0.43, "Ru": -1.31}, "charges_of_unlike_sites_e": {"Nb1": 0.0, "Nb2": 0.29, "Nb3": 0.59}, "mean_basin_volumes_Å3": {"Nb": 16.2, "V": 12.6, "Ru": 19.6}}, "structure": {"cell": {"a": 10.151, "b": 3.16, "c": 10.059, "beta": 90.4}, "sites": [["Nb", "4i", 0.145, 0, 0.0484], ["Nb", "4i", 0.2508, 0, 0.7499], ["Nb", "4i", 0.3551, 0, 0.4496], ["V", "4i", 0.4521, 0, 0.1529], ["Ru", "4i", 0.0491, 0, 0.3474]], "relaxed_in": "r²SCAN", "starting_structure": "a calculated one from the Alexandria database"}, "ground_state": {"method": "r²SCAN", "program": "our DFT code", "energy_above_hull_meV_per_atom": 66, "magnetic_order": "none"}, "run_times": {"this_property": ["Our DFT code, r²SCAN single point with Bader charges (10 atoms, 640 k-points): 24 s on 16 vCPUs (AMD EPYC)."]}}